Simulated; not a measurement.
{"material": "amorphous Al₆₀La₂₄Ca₁₆ oxide", "nominal_atomic_percent": {"Al": 24.79, "Ca": 6.61, "La": 9.92, "O": 58.68}, "how_its_cells_were_made": "The learned potential PET-MAD-S 1.6 cooled 6 melts of about 101 atoms (starting temperature 3200 to 3900 K) at 70 to 86 K/ps, with its pressure corrected to DFT's, to 45% of their starting temperature, and then to 300 K in a few ps. VASP, in r²SCAN+rVV10 without spin, then relaxed each glass's atoms and volume at 0 K. Springs kept the hot anions from pairing. So fast a quench leaves more disorder than a real glass has, and the composition may really crystallise or unmix.", "cell": "Number 5 of 6. One cell's values scatter about the glass's.", "atoms_in_the_cell": {"Al": 24, "Ca": 6, "La": 10, "O": 57}, "structure": {"method": "A learned potential's quench, last relaxed in r²SCAN+rVV10 by our DFT code.", "cubic_cell_side_angstrom": 11.014, "positions_angstrom": {"Al": [[4.33, 2.4, 4.59], [6.99, 0.61, 4.7], [2.21, 8.25, 9.43], [5.74, 4.28, 6.88], [6.49, 1.41, 8.6], [9.88, 3.61, 0.83], [8.09, 5.31, 4.97], [1.83, 0.29, 10.1], [7.74, 7.07, 10.49], [9.39, 10.51, 3.1], [6.92, 9.69, 6.9], [10.52, 4.36, 3.83], [10.26, 3.04, 6.06], [7.69, 5.01, 2.25], [4.02, 3.94, 1.97], [4.88, 5.63, 4.15], [1.7, 6.74, 4.17], [5.08, 7.45, 6.41], [3.93, 5.88, 8.81], [2.16, 8.64, 6.52], [8.69, 0.76, 7.17], [7.85, 6.61, 7.41], [10.2, 0.53, 0.5], [8.38, 9.25, 0.58]], "Ca": [[7.48, 8.02, 3.87], [6.75, 4.35, 10.39], [3.23, 6.52, 0.8], [1.56, 2.31, 2.0], [10.12, 8.45, 6.23], [10.75, 2.2, 8.84]], "La": [[0.86, 0.45, 4.9], [3.71, 2.91, 10.14], [6.73, 1.41, 1.49], [10.52, 6.63, 1.37], [3.59, 0.29, 7.42], [4.52, 9.7, 3.5], [0.12, 5.92, 8.81], [2.2, 4.23, 6.08], [1.55, 9.53, 1.61], [4.96, 9.76, 10.73]], "O": [[10.49, 2.18, 0.08], [10.24, 1.42, 6.73], [6.58, 7.98, 7.21], [10.74, 0.28, 2.19], [5.62, 2.94, 8.05], [6.92, 8.61, 10.81], [8.6, 10.03, 7.18], [9.15, 5.6, 3.14], [4.81, 5.86, 7.25], [7.28, 5.05, 6.59], [4.43, 5.54, 2.46], [7.47, 1.42, 6.12], [5.62, 1.18, 10.15], [2.0, 1.54, 8.88], [8.1, 0.64, 3.35], [8.18, 3.52, 1.35], [2.49, 4.94, 8.38], [11.0, 3.93, 7.38], [6.74, 5.16, 3.74], [8.56, 10.97, 0.43], [5.94, 10.83, 7.87], [3.91, 8.76, 6.53], [3.78, 7.46, 9.56], [3.36, 2.97, 3.27], [9.53, 6.97, 7.8], [7.41, 6.06, 0.89], [0.44, 2.87, 4.73], [1.71, 10.33, 6.69], [1.49, 7.2, 2.48], [3.17, 5.98, 4.81], [6.61, 9.91, 5.12], [9.3, 7.89, 10.85], [2.65, 4.0, 0.85], [10.11, 10.04, 4.59], [5.43, 7.27, 4.68], [10.14, 4.95, 10.75], [1.46, 7.83, 7.91], [2.76, 9.93, 9.5], [4.91, 3.98, 5.31], [3.17, 1.89, 5.83], [2.61, 0.82, 0.54], [1.31, 8.13, 5.13], [2.47, 10.64, 3.41], [0.58, 5.48, 4.62], [7.4, 6.11, 9.11], [9.19, 3.92, 5.02], [8.25, 1.57, 8.7], [8.88, 8.99, 2.28], [8.44, 6.97, 5.48], [4.69, 5.0, 10.08], [5.33, 3.2, 1.09], [3.67, 8.77, 1.42], [5.46, 1.19, 4.05], [0.29, 10.64, 10.53], [5.84, 10.35, 1.81], [1.28, 7.5, 10.73], [10.92, 3.91, 2.19]]}}, "density": {"method": "The volume that VASP's r²SCAN+rVV10 gave after the learned potential's quench.", "known_error": "It was 4% from the measured density (root mean square) in 45 oxide glasses and dense films.", "g_per_cm3": 3.96}, "thermal_conductivity": {"method": "Calculated by the harmonic theory of Allen and Feldman, in r²SCAN+rVV10 without spin, by our plane-wave PAW DFT code. That relaxed the cell's atoms again at its volume, to 0.003 eV/Å, and found its force constants by perturbation theory, at 500 eV and Γ. They were interpolated to 4×4×4 wavevectors, with the long-ranged forces of the Born charges. A mode's diffusivity sums its couplings to the others by the heat flux, and we gave that sum's delta function a Gaussian's standard deviation of 1.2 meV, which is four spacings of the lower half of the modes. The modes have Bose–Einstein statistics, and the structure is frozen at every temperature. Anharmonicity, the long free paths of sound waves, any electrons' heat and a film's interfaces are left out.", "known_error": "It usually reads low, and it failed its check on films. For about 55 bulk oxide glasses at room temperature, it gave a median 0.8 of the measured value, and 0.65 to 1.1 for eight in ten. About a quarter of those were measured as diffusivities, which we multiplied by our own heat capacities. For 19 oxide and nitride films the median was 0.8 too, but that range was 0.5 to 1.6, and it predicted the changes between one laboratory's films no better than assuming none. In–Zn and In–Ga–Zn oxides read 0.45 to 0.75, and no oxide of Hf or Zr could be checked. Other temperatures are nearly unchecked, and the cold values can be much lower still, as Si₃N₄'s was at 100 K.", "at_300_k_w_per_m_k": 0.856, "along_x_y_and_z_at_300_k_w_per_m_k": [0.777, 0.849, 0.943], "by_temperature_w_per_m_k": {"100 K": 0.416, "150 K": 0.587, "200 K": 0.708, "250 K": 0.794, "300 K": 0.856, "400 K": 0.936, "500 K": 0.981, "600 K": 1.01}}, "dielectric_response": {"method": "Perturbation theory in r²SCAN+rVV10 by our DFT code, on a shifted 2×2×2 mesh, with the ions' part from the harmonic modes at Γ. One soft mode can dominate that part in a cell.", "known_error": "These weren't themselves checked against measurements. In 356 oxide cells both constants were a median 2% above those of a method in VASP, whose static constant erred by about 25% against measured oxides. That one was 1.6 to 1.8 times too high for five of nine films with much La or Zr, and only 0.4 to 0.6 of the four highest measured constants, those of Nb₂O₅, SrTa₂O₆, LaLuO₃ and a bismuth borate.", "electronic_dielectric_constant": 3.14, "static_dielectric_constant": 12.2, "mean_born_charges_e": {"Al": 2.6, "Ca": 2.4, "La": 3.84, "O": -2.02}}, "run_times": ["r²SCAN+rVV10 relaxation, perturbation theory with a field and Allen–Feldman sums in our DFT code (97 atoms): 369 s on 16 vCPUs (AMD EPYC)."]}